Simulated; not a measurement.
{"formula": "C22H24N2O6S", "space_group": "P1", "property": "refractive index and optical absorption", "method": {"name": "r²SCAN+rVV10 by independent particles, moved to HSE06's gap, without excitons, local fields, phonons or spin–orbit coupling", "program": "dft", "known_error": "In our tests on three crystals of molecules or rare-gas atoms the refractive index was 6 to 9% too high, partly because their relaxed cells are denser than the measured ones."}, "notes": ["Local fields, which are strong in a molecule or a molecular ion, would lower the index most along its bonds, and can halve the birefringence, though they hardly changed a carbonate's.", "The onsets rest on HSE06's gap, which is too narrow in such crystals, and leave out excitons, which lower a real edge and so take back much of that error, or reverse it. In our two tests, that gap lay 0.3 and 0.4 eV above the measured edge of absorption.", "Coordinates of k are in the reciprocal axes of the conventional cell.", "The remaining notes are on the crystal's structure and ground state.", "In a crystal of molecules, the gap in r²SCAN+rVV10 was typically 35 to 45% narrower than by G₀W₀ in our tests."], "structure": {"cell": {"a": 7.707, "b": 7.958, "c": 8.722, "alpha": 103.64, "beta": 93.78, "gamma": 91.35}, "sites": [["C", "1a", 0, 0, 0], ["C", "1a", 0.0033, 0.1951, 0.0122], ["C", "1a", 0.0655, 0.8718, 0.2116], ["C", "1a", 0.1354, 0.9489, 0.1089], ["C", "1a", 0.1529, 0.8125, 0.3419], ["C", "1a", 0.157, 0.4648, 0.9892], ["C", "1a", 0.1725, 0.27, 0.9679], ["C", "1a", 0.2188, 0.1838, 0.8008], ["C", "1a", 0.3625, 0.4599, 0.4799], ["C", "1a", 0.3906, 0.2846, 0.4241], ["C", "1a", 0.4191, 0.7723, 0.4758], ["C", "1a", 0.4424, 0.5822, 0.414], ["C", "1a", 0.4991, 0.2305, 0.3022], ["C", "1a", 0.548, 0.5265, 0.2891], ["C", "1a", 0.5769, 0.3519, 0.2336], ["C", "1a", 0.6563, 0.5261, 0.8439], ["C", "1a", 0.697, 0.3696, 0.7474], ["C", "1a", 0.7115, 0.6802, 0.8089], ["C", "1a", 0.7959, 0.3728, 0.6207], ["C", "1a", 0.8081, 0.6809, 0.6792], ["C", "1a", 0.8524, 0.5246, 0.5843], ["C", "1a", 0.8728, 0.8453, 0.1816], ["H", "1a", 0.0142, 0.9309, 0.8769], ["H", "1a", 0.0546, 0.4934, 0.9069], ["H", "1a", 0.1117, 0.1894, 0.7135], ["H", "1a", 0.1243, 0.5243, 0.1094], ["H", "1a", 0.2498, 0.0482, 0.7882], ["H", "1a", 0.2727, 0.9754, 0.1039], ["H", "1a", 0.2785, 0.2503, 0.0511], ["H", "1a", 0.2783, 0.5275, 0.9693], ["H", "1a", 0.2779, 0.5023, 0.5752], ["H", "1a", 0.333, 0.2494, 0.7701], ["H", "1a", 0.3279, 0.1897, 0.4754], ["H", "1a", 0.3495, 0.7977, 0.5832], ["H", "1a", 0.5431, 0.8457, 0.4985], ["H", "1a", 0.5219, 0.0939, 0.26], ["H", "1a", 0.5789, 0.5297, 0.9437], ["H", "1a", 0.6075, 0.6225, 0.2369], ["H", "1a", 0.6605, 0.3091, 0.1377], ["H", "1a", 0.6544, 0.2472, 0.7687], ["H", "1a", 0.8029, 0.8979, 0.286], ["H", "1a", 0.8372, 0.7066, 0.14], ["H", "1a", 0.8451, 0.8008, 0.6492], ["H", "1a", 0.8945, 0.2215, 0.9354], ["H", "1a", 0.9274, 0.5215, 0.4835], ["H", "1a", 0.9798, 0.2593, 0.1342], ["O", "1a", 0.0748, 0.7413, 0.4273], ["O", "1a", 0.3254, 0.8448, 0.3576], ["O", "1a", 0.5287, 0.8414, 0.0317], ["O", "1a", 0.6408, 0.0034, 0.843], ["O", "1a", 0.7813, 0.0747, 0.5463], ["O", "1a", 0.9428, 0.2117, 0.4176], ["N", "1a", 0.8361, 0.9396, 0.0568], ["N", "1a", 0.8429, 0.2081, 0.5204], ["S", "1a", 0.6639, 0.8786, 0.937]], "relaxed_in": "r²SCAN+rVV10", "starting_structure": "a measured one from the Crystallography Open Database"}, "values": {"refractive_index_at_long_wavelengths": 1.72, "electronic_permittivity": 2.96, "refractive_index_at_589_nm": 1.77, "refractive_index_at_589_nm_by_polarisation": {"at 34° from a": 1.58, "at 50° from b": 1.83, "at 41° from b": 1.87}, "birefringence_at_long_wavelengths": 0.256, "birefringence_at_589_nm": 0.286, "abbe_number": 19, "onset_of_direct_absorption_at_1_per_μm_eV": 3.34, "onset_above_band_gap_eV": 0.02, "onset_of_direct_absorption_at_10_per_μm_eV": 3.35, "direct_absorption_at_589_nm_per_μm": 0, "efficiency_of_an_ideal_solar_cell_0.5_μm_thick_by_direct_absorption_percent": 1.4}, "ground_state": {"method": "r²SCAN+rVV10", "program": "dft", "energy_above_hull_meV_per_atom": 270, "magnetic_order": "none"}, "notes_on_the_results": {"notes": ["Every transition is moved up by 0.89 eV, which makes the least direct gap 3.34 eV, as in HSE06. That is also its band gap, to within 0.02 eV.", "The transition across r²SCAN+rVV10's least direct gap, at a point near k = (0.3, −0.24, 0.34), is weak: its Kane energy 2|p|²/m is 0.11 eV, as a mean over polarisations. The first transition at that point whose mean Kane energy is 1 eV or more lies 2.67 eV higher. But absorption is strong just above that gap, so the transition across the least direct gap doesn't describe the edge.", "Some polarisation reaches 1 per μm at 3.34 eV, and at 3.53 eV all of them do, a spread of 0.19 eV. The first polarisation lies at 52° from b and the last at 8° from a, 90° apart.", "Up to 10 eV, the mean ε₂, smoothed by 0.1 eV, has peaks of 1.1 at 4.3 eV, 1.9 at 4.8 eV, 4.4 at 6.3 eV and 0.63 at 7.3 eV."]}, "run_times": {"this_property": ["HSE06 single point with band energies (55 atoms, 3×3×3 k-mesh, bands at 9 k-points): 56 s on 32 vCPUs (AMD EPYC).", "r²SCAN+rVV10 single point with independent-particle optics (55 atoms, 36 k-points, 211 bands, k·p interpolation between the k-points): 51 s on 16 vCPUs (AMD EPYC).", "r²SCAN+rVV10 single point with independent-particle optics (55 atoms, 36 k-points, 1 k-point for the optics, 71 empty bands): 48 s on 16 vCPUs (AMD EPYC).", "Together these used 56 vCPU-minutes."]}}